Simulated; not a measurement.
{"formula": "Cs2TaCl6", "space_group": "Fm-3m", "property": "band gap and magnetic moments under pressure", "method": {"name": "r²SCAN+rVV10, from cells of slightly less and more volume with the shape and atoms relaxed, at 0 K", "program": "dft", "known_error": "In our tests of r²SCAN on nine mostly stiff crystals without moments, the gap's dE/d ln V was on average 1.0 eV from the measured one and its dE/dP 7 meV per GPa, though a soft crystal's error per GPa can be many times that, and those tests say nothing of a magnet's slopes."}, "notes": ["The slopes leave out spin–orbit coupling, which can change them.", "The remaining notes are on the crystal's structure and ground state.", "Without a U, the gap in r²SCAN+rVV10 of a compound with moments on an open d shell can be several times too narrow.", "The magnetic orders were compared without spin–orbit coupling, which is strong on Ta, and can change which is lowest.", "r²SCAN+rVV10 can choose the wrong magnetic order, or give one to a crystal that really has none."], "caution": "Some of these results are doubtful; see the notes after them.", "structure": {"cell": {"a": 10.217}, "sites": [["Cs", "8c", 0.25, 0.25, 0.25], ["Ta", "4a", 0, 0, 0], ["Cl", "24e", 0.2365, 0, 0]], "relaxed_in": "r²SCAN+rVV10", "starting_structure": "a measured one from the Crystallography Open Database"}, "values": {"gap_slope_with_pressure_meV_per_GPa": -49.9, "gap_slope_with_log_volume_eV": 0.79, "least_direct_gap_slope_with_log_volume_eV": 0.21, "log_moment_slope_with_log_volume": 0.03, "hydrostatic_bulk_modulus_GPa": 15.9}, "ground_state": {"method": "r²SCAN+rVV10", "program": "dft", "energy_above_hull_meV_per_atom": 0, "band_gap_eV": 0.38, "band_gap_with_spin_orbit_eV": 0.32, "magnetic_order": "ferromagnetic"}, "notes_on_the_results": {"notes": ["With 1% less and more volume (steps of 0.01 in ln V), and the shape and atoms relaxed, in the same magnetic order, the pressure changes by +0.16 and −0.15 GPa, which is a bulk modulus of 15.9 GPa.", "The r²SCAN+rVV10 gap changes by −8 meV when squeezed and by +8 meV when stretched, so dE/d ln V is 0.79 eV and dE/dP is −49.9 meV per GPa.", "The least direct gap changes by −2 meV when squeezed and by +2 meV when stretched, so its dE/d ln V is 0.21 eV and its dE/dP is −13.5 meV per GPa.", "The integral of the spin density's size, which is 0.13 μB per atom, changes by −0.03% when squeezed and by +0.03% when stretched, so d ln m/d ln V is 0.03. The net moment doesn't change.", "A slope of under 1 eV in the volume is within the method's error, so even its sign is unsure.", "The remaining notes are on the crystal's structure and ground state.", "A distortion to a lower symmetry strains the crystal by up to 0.8% and shifts atoms by up to 0.03 Å, which is averaged out in the structure that is given."]}, "run_times": {"this_property": ["r²SCAN+rVV10 relaxation in a fixed cell, 5 runs (9 atoms, 175 k-points, spin-polarised): from 10 s (1 step) to 22 s (4 steps) on 16 vCPUs (AMD EPYC), summing to 73 s.", "r²SCAN+rVV10 single point with band energies, 3 runs (9 atoms, 175 k-points, bands at 16 k-points, spin-polarised): 8 to 13 s each on 16 vCPUs (AMD EPYC), summing to 31 s.", "Together these used 28 vCPU-minutes."]}}